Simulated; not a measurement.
{"formula": "Y5Ru4Ga", "space_group": "P4/mmm", "property": "electric field gradients and quadrupole couplings", "method": {"name": "r²SCAN", "program": "dft", "known_error": "In our tests on 74 crystals, 83 quadrupole couplings of various elements lay typically 10% from the measured ones, and within 25% four times in five, though small ones can be far off."}, "notes": ["The gradients are for atoms at rest. Vzz is the tensor's principal value of largest size. A coupling is the size of eQVzz/h, for the isotope's tabulated quadrupole moment Q (Stone, IAEA, INDC(NDS)-0833, 2021). A site's number counts its element's sites in the structure's order."], "caution": "Some of these results are doubtful; see the notes after them.", "values": {"sites": {"Y1": {"Vzz_1e21_V_per_m2": null}, "Y2": {"Vzz_1e21_V_per_m2": 0.54, "asymmetry": 0.0}, "Y3": {"Vzz_1e21_V_per_m2": 0.61, "asymmetry": 0.0}, "Ru1": {"Vzz_1e21_V_per_m2": -0.49, "asymmetry": 0.0, "isotope": "101Ru", "quadrupole_coupling_size_MHz": 5.42, "highest_NQR_line_MHz": 1.63}, "Ru2": {"Vzz_1e21_V_per_m2": 1.79, "asymmetry": 0.0, "isotope": "101Ru", "quadrupole_coupling_size_MHz": 19.9, "highest_NQR_line_MHz": 5.98}, "Ga": {"Vzz_1e21_V_per_m2": -1.27, "asymmetry": 0.0, "Vzz_axis": "along c", "isotope": "69Ga", "quadrupole_coupling_size_MHz": 5.25, "highest_NQR_line_MHz": 2.62}}}, "structure": {"cell": {"a": 3.428, "c": 17.21}, "sites": [["Y", "1a", 0, 0, 0], ["Y", "2g", 0, 0, 0.1953], ["Y", "2g", 0, 0, 0.3891], ["Ru", "2h", 0.5, 0.5, 0.0989], ["Ru", "2h", 0.5, 0.5, 0.2968], ["Ga", "1d", 0.5, 0.5, 0.5]], "relaxed_in": "r²SCAN", "starting_structure": "a calculated one from the Alexandria database"}, "ground_state": {"method": "r²SCAN", "program": "dft", "energy_above_hull_meV_per_atom": 38, "magnetic_order": "none"}, "notes_on_the_results": {"notes": ["In 10²¹ V/m², Vzz comes out as +0.35 (asymmetry 0.00) at Y1. That isn't given as a value, since it changes much with the k-points.", "By Löwdin's projections, Ga's p orbital along the axis of Vzz holds 0.83 electrons, and the two across it 0.75 each on average. These counts move charge from anions to cations, so they compare only between sites with like neighbours, and to about 0.03 electron. In our tests an imbalance of under 0.2 electron followed the gradient poorly.", "At Y2, Y3, Ru1 and Ru2, a coarser mesh of k-points may change the gradient by up to a quarter, or by 0.04 × 10²¹ V/m² where it is small."]}, "run_times": {"this_property": ["r²SCAN single point with electric field gradients, 2 runs (10 atoms): 10 s (1,014 k-points) and 15 s (1,944 k-points) on 16 vCPUs (AMD EPYC).", "r²SCAN single point (10 atoms, 400 k-points): 29 s on 4 vCPUs (AMD EPYC).", "Together these used 8.6 vCPU-minutes."]}}